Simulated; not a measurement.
{"formula": "CuFe2S4", "space_group": "R3m", "property": "orbital make-up of the electronic states", "method": {"name": "r²SCAN, with Löwdin's projections of the states", "program": "our DFT code", "known_error": "In our tests on 61 crystals, our DFT code and VASP agreed within 0.05 eV on a centre and 1 point on a share nine times in ten, but another choice of orbitals often changes a share by 10 to 60% of itself, and typically moves a centre by 0.1 eV, or by 0.3 for an early metal's d and 0.7 for a metal's p."}, "notes": ["Our DFT code projects the states on free atoms' orbitals, made orthogonal by Löwdin's method, and our own script averages over energy, so counts and shares are approximate.", "A shell's centre is the mean energy of the middle 80% of its filled states, over all its element's atoms, and its marks are the means around their 10% and 90% points. Its count includes its share of the bonds, so a formally empty shell has one too.", "Energies are from the valence-band top, and states are counted down to −12 eV, or −17 for S 3p. A shell may have gaps between its marks, so its centre is a mean and needn't be a level. Weight in a distant band can pull a mark far out, and the centre too.", "The shares of the highest filled and the lowest empty state are means over any states that are degenerate with them. Those within 0.3 eV can differ, since a flatter band nearby can outweigh that state.", "The rest of the states lies in shells that aren't named, such as most elements' outer s, or in no orbital, as between the atoms. Most metals' empty p shells aren't projected on, so their neighbours' counts and shares take in part of that weight.", "The remaining notes are on the crystal's structure and ground state.", "r²SCAN's large moments can open a gap in a chalcogenide or pnictide of Fe, Co or Ni that is really a metal, as FeSe is, though a real gap may also be over twice as wide.", "r²SCAN can choose the wrong magnetic order, or give one to a crystal that really has none."], "structure": {"cell": {"a": 6.756, "c": 16.516}, "sites": [["Cu", "3a", 0, 0, 0], ["Cu", "3a", 0, 0, 0.2498], ["Fe", "3a", 0, 0, 0.6143], ["Fe", "9b", 0.166, 0.834, 0.4578], ["S", "3a", 0, 0, 0.3841], ["S", "3a", 0, 0, 0.8641], ["S", "9b", 0.15, 0.85, 0.7077], ["S", "9b", 0.1768, 0.8232, 0.2008]], "relaxed_in": "r²SCAN", "starting_structure": "a calculated one from the Alexandria database"}, "values": {"filled_shells": {"Cu 3d": {"electrons_per_atom": 9.6, "centre_eV": -2.8, "lower_mark_eV": -4.7, "upper_mark_eV": -1.5}, "Fe 3d": {"electrons_per_atom": 6.5, "centre_eV": -2.84, "lower_mark_eV": -5.2, "upper_mark_eV": -0.7}, "S 3p": {"electrons_per_atom": 4.6, "centre_eV": -4.29, "lower_mark_eV": -6.5, "upper_mark_eV": -1.4}}, "shares_within_0.3_eV_of_the_valence_band_top_percent": {"S 3p": 45, "Fe 3d": 40, "Cu 3d": 11, "the rest": 4}, "shares_within_0.3_eV_of_the_conduction_band_bottom_percent": {"Fe 3d": 72, "S 3p": 21, "Cu 3d": 3, "the rest": 4}, "shares_of_the_highest_filled_state_percent": {"S 3p": 76, "Cu 3d": 21, "Fe 3d": 1, "the rest": 2}, "shares_of_the_lowest_empty_state_percent": {"Fe 3d": 65, "S 3p": 25, "Cu 3d": 2, "the rest": 8}}, "ground_state": {"method": "r²SCAN", "program": "our DFT code", "energy_above_hull_meV_per_atom": 88, "magnetic_order": "antiferromagnetic"}, "notes_on_the_results": {"notes": ["The remaining notes are on the crystal's structure and ground state.", "The crystal's relaxation began in space group Fd-3m with 14 atoms in the primitive cell, and didn't keep that symmetry.", "Against the structure on which the magnetic orders were first compared, the lowest one's relaxation shifts atoms by up to 0.13 Å."]}, "run_times": {"this_property": ["Our DFT code, r²SCAN single point with density of states (28 atoms, 5×5×5 k-mesh, 10×10×10 k-mesh for the density of states, spin-polarised): 3.0 min on 16 vCPUs (AMD EPYC)."]}}